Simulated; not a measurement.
{"formula": "RbCuI2Br6", "space_group": "P-1", "property": "band gap", "method": {"name": "HSE06, without phonons or spin–orbit coupling, but for the values that name the coupling", "program": "dft", "known_error": "In our tests on 80 compounds of Cu or Ag, HSE06 missed the measured gap by 0.35 eV on average, and was usually too narrow."}, "notes": ["HSE06's band edges were sought on its k-mesh, at points where the ground state's bands lie at or near their edges, and where its own levels pointed to a narrower gap. So a place that symmetry doesn't fix is usually taken from those bands, and is only rough.", "The change that spin–orbit coupling makes to the gap is from HSE06 made self-consistent with it.", "Coordinates of k are in the reciprocal axes of the conventional cell."], "caution": "The crystal's structure or ground state is in some doubt; see the notes after the results.", "values": {"band_gap_eV": 0.79, "gap_type": "indirect", "valence_top_at": "near k = (0.23, −0.32, 0.16)", "conduction_bottom_at": "near k = (0.3, −0.67, 0.39)", "least_direct_gap_eV": 0.88, "least_direct_gap_at": "near k = (0.19, 0.34, 0.26)", "band_gap_with_spin_orbit_eV": 0.68, "least_direct_gap_with_spin_orbit_eV": 0.75}, "structure": {"cell": {"a": 6.987, "b": 7.327, "c": 7.959, "alpha": 91.82, "beta": 100.11, "gamma": 119.52}, "sites": [["Rb", "1a", 0, 0, 0], ["Cu", "1g", 0, 0.5, 0.5], ["I", "2i", 0.3367, 0.617, 0.0774], ["Br", "2i", 0.1157, 0.8155, 0.3846], ["Br", "2i", 0.2135, 0.3985, 0.3585], ["Br", "2i", 0.435, 0.7831, 0.7952]], "relaxed_in": "r²SCAN+rVV10", "starting_structure": "a calculated one from the Alexandria database"}, "ground_state": {"method": "r²SCAN+rVV10", "program": "dft", "energy_above_hull_meV_per_atom": 78, "band_gap_eV": 0.32, "band_gap_with_spin_orbit_eV": 0.26, "magnetic_order": "none"}, "notes_on_the_results": {"notes": ["The coupling changes the ground state's gap by at most a third, and on average narrows its direct gaps by under a third of the least one, so the bands are taken not to be inverted by it.", "The remaining notes are on the crystal's structure and ground state.", "The crystal's relaxation moved far from the starting structure."]}, "run_times": {"this_property": ["HSE06 single point with band energies (10 atoms, 48 k-points, bands at 13 k-points): 36 s on 32 vCPUs (Intel Xeon).", "HSE06 single point with band energies, 2 runs (10 atoms): 34 s (3×3×3 k-mesh, bands at 16 k-points) and 46 s (18 k-points, bands at 15 k-points) on 16 vCPUs (Intel Xeon).", "HSE06 single point (10 atoms, 48 k-points): 20 s on 32 vCPUs (Intel Xeon).", "HSE06 single point, 2 runs (10 atoms): 17 s (18 k-points) and 28 s (3×3×3 k-mesh) on 16 vCPUs (Intel Xeon).", "HSE06+SOC single point with band energies, 3 runs (10 atoms, 3×3×3 k-mesh): from 2.4 min (bands at 5 k-points) to 3.2 min (bands at 14 k-points) on 32 vCPUs (Intel Xeon), summing to 8.0 min.", "Together these used 5.3 vCPU-hours."]}}